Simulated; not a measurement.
{"formula": "VMo2Cr3", "space_group": "Cmmm", "property": "Bader charges", "method": {"name": "r²SCAN, with Bader's analysis of the density", "program": "our DFT code", "known_error": "In our tests on over 100 crystals, our DFT code's and VASP's mean charges of an element differed by 0.01 e in the median, and by about 0.3 e at most, in perchlorates, where our DFT code's match a calculation with all the electrons."}, "notes": ["Sites are numbered by element in the order of the structure's list, and are given only where an element's atoms differ by 0.05 e or more.", "A Bader charge is not an oxidation state: in a salt it's usually smaller, and in an alloy it also counts how the atoms share the space.", "Our own script averages the atoms' charges, and gives any maximum of the density on a bond between two like atoms of a non-metal or metalloid to those atoms.", "Electrons between the atoms, as in an electride, count as an atom's unless the density has a maximum there.", "The remaining notes are on the crystal's structure and ground state.", "r²SCAN puts the magnetic metals Cr, Fe and Co too low in energy beside many of their compounds, so one that has been made can seem unstable, most of all where that element is among its competing phases.", "r²SCAN can give a metal moments that are too large, or that the real one lacks, and can choose the wrong order."], "values": {"mean_charges_e": {"V": 0.63, "Mo": -0.32, "Cr": 0.0}, "charges_of_unlike_sites_e": {"Cr1": -0.08, "Cr2": 0.04}, "mean_basin_volumes_Å3": {"V": 11.1, "Mo": 16.3, "Cr": 12.2}}, "structure": {"cell": {"a": 4.231, "b": 12.666, "c": 2.992}, "sites": [["V", "2a", 0, 0, 0], ["Mo", "4i", 0, 0.3351, 0], ["Cr", "2c", 0.5, 0, 0.5], ["Cr", "4j", 0, 0.1657, 0.5]], "relaxed_in": "r²SCAN", "starting_structure": "a calculated one from the Alexandria database"}, "ground_state": {"method": "r²SCAN", "program": "our DFT code", "energy_above_hull_meV_per_atom": 153, "magnetic_order": "ferrimagnetic"}, "run_times": {"this_property": ["Our DFT code, r²SCAN single point with Bader charges (6 atoms, 1,080 k-points, spin-polarised): 93 s on 4 vCPUs (AMD EPYC)."]}}